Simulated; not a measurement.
{"formula": "Ca2TaWN5", "space_group": "Cmc2_1", "property": "piezoelectric response", "method": {"name": "r²SCAN, from the Berry phases and stresses of strained cells, the Born charges and the vibrations at Γ, at 0 K", "program": "dft", "known_error": "In our tests of r²SCAN on three crystals like wurtzite, d₃₃ was 2 to 20% from the measured one, and a soft crystal's coefficients, or those whose electrons' and atoms' parts largely cancel, can be much further off."}, "notes": ["The coefficients are the independent ones of one domain, in Voigt's notation, with x along a and y in the plane of a and b. e is for a held strain, and d for a free crystal. Both change sign in the inverted crystal.", "The values leave out spin–orbit coupling.", "The remaining notes are on the crystal's structure and ground state.", "The gap in r²SCAN is typically 20 to 30% too narrow, by our tests."], "values": {"largest_longitudinal_e_C_per_m2": 0.48, "largest_longitudinal_d_pC_per_N": 13.6, "largest_shear_d_pC_per_N": 26.4, "size_of_hydrostatic_d_pC_per_N": 11.7, "largest_longitudinal_g_mV_m_per_N": 93.0, "largest_thickness_coupling_k2_percent": 1.7, "largest_shear_thickness_coupling_k2_percent": 4.0, "largest_clamped_film_e31f_C_per_m2": 0.89, "largest_harvesting_figure_GPa": 5.3, "e_C_per_m2": {"e15": 0.83, "e24": 0.59, "e31": -0.67, "e32": -0.56, "e33": 0.36}, "d_pC_per_N": {"d15": 20.1, "d24": 9.4, "d31": -2.6, "d32": -22.7, "d33": 13.6}, "elastic_constants_GPa": {"C11": 273, "C12": 16.9, "C13": 30.6, "C22": 57.1, "C23": 57.2, "C33": 128, "C44": 63.2, "C55": 41.4, "C66": 80.8}}, "structure": {"cell": {"a": 3.286, "b": 13.36, "c": 10.987}, "sites": [["Ca", "4a", 0, 0.0917, 0], ["Ca", "4a", 0, 0.1481, 0.3468], ["Ta", "4a", 0, 0.2284, 0.6222], ["W", "4a", 0, 0.4517, 0.2266], ["N", "4a", 0, 0.0478, 0.6367], ["N", "4a", 0, 0.2754, 0.0108], ["N", "4a", 0, 0.3138, 0.2584], ["N", "4a", 0, 0.3655, 0.6622], ["N", "4a", 0, 0.4941, 0.8765]], "relaxed_in": "r²SCAN", "starting_structure": "a calculated one from the Alexandria database"}, "ground_state": {"method": "r²SCAN", "program": "dft", "energy_above_hull_meV_per_atom": 62, "magnetic_order": "none"}, "notes_on_the_results": {"notes": ["The longitudinal e is largest in size along (x, y, z) = (0.69, 0.00, 0.73), at +0.48 C/m². Of that, +0.76 comes from the electrons with the atoms held, and −0.28 from the atoms' shifts, to which the vibration at 444 cm⁻¹ (99% N, by kinetic energy) gives −0.39.", "A plate's most nearly longitudinal thickness vibration has a coupling k² of up to 1.7%, with the plate's normal along (x, y, z) = (0.03, 0.99, 0.17). Along it, the static permittivity with the cell held is 20.6, and the stiffness against stretching is 64 GPa. A shear thickness vibration's k² is up to 4.0%, with the normal along (x, y, z) = (0.00, 0.82, 0.57). Its motion is along (x, y, z) = (0.00, 0.78, −0.62), with an e of 0.31 C/m² in size and a stiffness at zero field of 13.8 GPa. The static permittivity along that normal is 18.7.", "In a film that its substrate holds in the plane, the transverse coefficient e₃₁,f, which is the charge on its faces for a stretch in the plane, is up to 0.89 C/m² in size, with the film's normal along (x, y, z) = (0.00, 0.61, 0.79). With that normal, e₃₁,f is −0.89 C/m² for a stretch along (x, y, z) = (0.00, 0.79, −0.61), against −0.67 for one across that. Of the −0.89, +0.06 comes from the electrons with the atoms held, and −0.95 from the atoms' shifts, to which the vibration at 79 cm⁻¹ (51% Ta, 25% W and 16% Ca, by kinetic energy) gives −0.71. The harvesting figure e₃₁,f²/ε is up to 5.3 GPa, with the normal along (x, y, z) = (0.00, 0.58, 0.82), where the film's relative permittivity is 16.9.", "In size, the largest longitudinal d is 13.6 pC/N, along c. The largest voltage coefficient g of a plate with electrodes on its faces, which is d over the free crystal's permittivity, both along its normal, is 93.0 mV m/N, along c. The largest shear coefficient of any cut is 26.4 pC/N in size, with the field along (x, y, z) = (0.00, 0.63, 0.78), and the shear in a plane that contains the field. The hydrostatic coefficient, which is the polarisation that an equal pressure on all sides gives, is 11.7 pC/N in size. For a field along the polar axis, in whichever sense gives the larger result, the least of the three principal strain coefficients is −13.6 pC/N."]}, "run_times": {"this_property": ["r²SCAN DFPT Γ-point phonons, permittivity and Born charges with their ground state (18 atoms, 80 k-points, further k-points of its own for the field's response): 88 s on 16 vCPUs (Intel Xeon).", "r²SCAN single point with Berry-phase polarisation (18 atoms, 192 k-points): 25 s on 4 vCPUs (Intel Xeon).", "r²SCAN single point with Berry-phase polarisation, 6 runs (18 atoms, 192 k-points): 12 to 17 s each on 16 vCPUs, summing to 86 s.", "Together these used 48 vCPU-minutes."]}}